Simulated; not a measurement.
{"formula": "Ag3FeV2O8", "space_group": "C2/c", "property": "surface energy and band edges", "of": {"face": "(1 1 -4)", "termination": "O, with O at 0.41 Å and O at 0.74 Å beneath it as cut"}, "method": {"name": "r²SCAN+U (U = 2.5 eV on Fe and 1 eV on V) on a slab, with HSE06 for the band edges that are marked so", "program": "dft", "known_error": "Magnets with a gap are untested, and on ten faces of other crystals ionisation energies were on average 0.8 eV too low in r²SCAN and 0.4 eV off in HSE06, and up to 1.7 and 1.1 too low. No slab in those tests had a U."}, "notes": ["The slab was started in the crystal's magnetic order, and no other was tried at the face.", "The moments are sizes, for each element's outermost atoms, however deep those lie. Each is within a sphere whose radius is about 0.4 of its atom's shortest bond, so a change in that bond at the face changes the value by that alone.", "The cut isn't flat, but goes round some atoms.", "The cut breaks 12.8 Ag–O (2.30 to 2.58 Å) and 3.2 Fe–O (2.01 to 2.04 Å) bonds per nm², for the two new faces together.", "With a U, the d or f electrons at a face may have several states, and no other was sought.", "The slab is bare and stoichiometric. A learned potential (PET-OMat) chose its cut and starting positions, from which r²SCAN+U relaxed it, with its middle held. A reconstruction may have been missed.", "The remaining notes are on the crystal's structure and ground state.", "In our tests on oxides, the gap in r²SCAN with a U missed measured ones by 0.5 eV on average, and was about as often too wide as too narrow.", "r²SCAN+U can choose the wrong magnetic order, or give one to a crystal that really has none."], "values": {"surface_energy_J_per_m2": 0.53, "ionisation_energy_eV": 6.89, "electron_affinity_eV": 5.09, "ionisation_energy_hse06_eV": 7.63, "electron_affinity_hse06_eV": 4.81, "gap_at_face_eV": 1.79, "tensile_surface_stress_averaged_over_directions_N_per_m": 0.7, "outer_atoms_move_out_from_slab_middle_A": {"O": -0.07}, "moment_within_spheres_of_topmost_atoms_μB": {"Fe": 3.9}, "their_moment_within_spheres_in_the_crystal_μB": {"Fe": 4.0}}, "structure": {"cell": {"a": 9.834, "b": 5.068, "c": 14.479, "beta": 95.15}, "sites": [["Ag", "4e", 0, 0.0375, 0.25], ["Ag", "8f", 0.1575, 0.444, 0.6484], ["Fe", "4a", 0, 0, 0], ["V", "8f", 0.1674, 0.4645, 0.8972], ["O", "8f", 0.0562, 0.1914, 0.8851], ["O", "8f", 0.1094, 0.3227, 0.4751], ["O", "8f", 0.1658, 0.1398, 0.0734], ["O", "8f", 0.1647, 0.3708, 0.2952]], "relaxed_in": "r²SCAN+U (U = 2.5 eV on Fe and 1 eV on V)", "starting_structure": "a measured one from the Crystallography Open Database", "slab": {"atoms": 168, "thickness_A": 17.2, "surface_cell": {"a": 5.53, "b": 22.63, "gamma": 88.4}}}, "ground_state": {"method": "r²SCAN+U", "program": "dft", "energy_above_hull_meV_per_atom": 0, "magnetic_order": "antiferromagnetic"}, "run_times": {"this_property": ["The learned potential PET-OMat, first guess at the structure, which DFT may not use (56 atoms): 17 s on 4 vCPUs (Intel Xeon).", "The learned potential PET-OMat, screening and relaxations of candidate slabs, 5 runs: from 10 s (at most 96 atoms) to 22 min (at most 190 atoms, 13 faces) on 16 vCPUs (Intel Xeon), summing to 33 min.", "r²SCAN+U relaxation in a fixed cell, 5 runs (spin-polarised, cell with vacuum): from 51 s (56 atoms, 6 k-points, 8 steps) to 9.2 min (168 atoms, 4 k-points, 8 steps) on 16 vCPUs, summing to 20 min.", "r²SCAN+U relaxation in a fixed cell (280 atoms, 4 k-points, spin-polarised, cell with vacuum, 7 steps): 10 min on 32 vCPUs (Intel Xeon).", "r²SCAN+U single point, 12 runs (spin-polarised): from 27 s (56 atoms, 20 k-points) to 8.8 min (280 atoms, 4 k-points, cell with vacuum) on 16 vCPUs, summing to 27 min.", "r²SCAN+U single point with band energies, 4 runs (spin-polarised): from 26 s (56 atoms, 12 k-points, bands at 1 k-point) to 22 min (280 atoms, 4 k-points, bands at 14 k-points, cell with vacuum) on 16 vCPUs, summing to 36 min.", "HSE06 single point with band energies (56 atoms, 8 k-points, bands at 6 k-points, spin-polarised): 4.3 min on 32 vCPUs (AMD EPYC).", "HSE06 single point, 2 runs (spin-polarised, cell with vacuum): 3.2 min (56 atoms, 6 k-points) and 6.8 min (112 atoms, 3 k-points) on 16 vCPUs.", "Together these used 41 vCPU-hours.", "These runs were for 3 cuts of its faces together."]}}